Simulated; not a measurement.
{"formula": "K2ZrSi3O9", "space_group": "P6_3/m", "property": "orbital make-up of the electronic states", "method": {"name": "r²SCAN, with Löwdin's projections of the states", "program": "our DFT code", "known_error": "In our tests on 61 crystals, our DFT code and VASP agreed within 0.05 eV on a centre and 1 point on a share nine times in ten, but another choice of orbitals often changes a share by 10 to 60% of itself, and typically moves a centre by 0.1 eV, or by 0.3 for an early metal's d and 0.7 for a metal's p."}, "notes": ["Our DFT code projects the states on free atoms' orbitals, made orthogonal by Löwdin's method, and our own script averages over energy, so counts and shares are approximate.", "A shell's centre is the mean energy of the middle 80% of its filled states, over all its element's atoms, and its marks are the means around their 10% and 90% points. Its count includes its share of the bonds, so a formally empty shell has one too.", "What a shell has below the lowest energy that is counted, as in the 2s bands of N, O and F, is left out, so its count can be short.", "Energies are from the valence-band top, and states are counted down to −12 eV, or −17 for K 3p. A shell may have gaps between its marks, so its centre is a mean and needn't be a level. Weight in a distant band can pull a mark far out, and the centre too.", "The shares of the highest filled and the lowest empty state are means over any states that are degenerate with them. Those within 0.3 eV can differ, since a flatter band nearby can outweigh that state.", "The rest of the states lies in shells that aren't named, such as most elements' outer s, or in no orbital, as between the atoms. At the lowest empty state it is so large that the named shells are a poor description. Most metals' empty p shells aren't projected on, so their neighbours' counts and shares take in part of that weight.", "The remaining notes are on the crystal's structure and ground state.", "The gap in r²SCAN is typically 20 to 30% too narrow, by our tests."], "structure": {"cell": {"a": 6.927, "c": 10.242}, "sites": [["K", "4f", "1/3", "2/3", 0.0547], ["Zr", "2b", 0, 0, 0], ["Si", "6h", 0.3859, 0.1241, 0.25], ["O", "6h", 0.4841, 0.3949, 0.25], ["O", "12i", 0.0161, 0.7611, 0.6167]], "relaxed_in": "r²SCAN", "starting_structure": "a measured one from the Crystallography Open Database"}, "values": {"filled_shells": {"K 3p": {"electrons_per_atom": 6.0, "centre_eV": -11.43, "lower_mark_eV": -11.6, "upper_mark_eV": -11.3}, "Zr 4d": {"electrons_per_atom": 1.7, "centre_eV": -3.05, "lower_mark_eV": -5.0, "upper_mark_eV": -1.3}, "Si 3p": {"electrons_per_atom": 0.9, "centre_eV": -4.06, "lower_mark_eV": -6.5, "upper_mark_eV": -1.5}, "O 2p": {"electrons_per_atom": 5.1, "centre_eV": -2.27, "lower_mark_eV": -5.5, "upper_mark_eV": -0.4}}, "shares_within_0.3_eV_of_the_valence_band_top_percent": {"O 2p": 97, "Zr 4d": 1, "the rest": 2}, "shares_within_0.3_eV_of_the_conduction_band_bottom_percent": {"Zr 4d": 73, "O 2p": 8, "Si 3p": 6, "the rest": 13}, "shares_of_the_highest_filled_state_percent": {"O 2p": 97, "Zr 4d": 1, "the rest": 1}, "shares_of_the_lowest_empty_state_percent": {"Zr 4d": 5, "O 2p": 1, "the rest": 94}}, "ground_state": {"method": "r²SCAN", "program": "our DFT code", "energy_above_hull_meV_per_atom": 0, "magnetic_order": "none"}, "notes_on_the_results": {"notes": ["The highest energy at which K 3p holds most of the states is −11.31 eV, and the next band begins 3.80 eV above that."]}, "run_times": {"this_property": ["Our DFT code, r²SCAN single point with density of states (30 atoms, 75 k-points, 600-point k-mesh for the density of states): 39 s on 16 vCPUs (AMD EPYC)."]}}